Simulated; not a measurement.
{"formula": "MoCr2B4", "space_group": "Immm", "property": "plasma frequency and Fermi velocity", "method": {"name": "r²SCAN", "program": "The DFT code and BoltzTraP2 26.3.1", "known_error": "In our tests on 28 metals, its plasma frequencies missed the measured ones by 13% in the median and were mostly too high, most of all in the magnets Fe and FeSn, at 1.7 and 2.6 times the measured."}, "notes": ["BoltzTraP2 interpolated the bands from 1217 irreducible k-points. The sums over the Fermi surface are at 300 K, without spin–orbit coupling, averaged over magnetic domains. The plasma frequency is Drude's, unscreened. All electrons are taken to have one mean free path λ, which isn't calculated. Correlations that make electrons heavier are left out.", "These are the figures of the magnetic order that is given, and can change much with that order.", "The remaining notes are on the crystal's structure and ground state.", "r²SCAN puts the magnetic metals Cr, Fe and Co too low in energy beside many of their compounds, so one that has been made can seem unstable, most of all where that element is among its competing phases.", "r²SCAN can give a metal moments that are too large, or that the real one lacks, and can choose the wrong order."], "values": {"plasma_frequency_eV": 2.63, "rms_fermi_velocity_1e5_m_per_s": 2.64, "resistivity_times_mean_free_path_1e-16_ohm_m2": 20.2, "lowest_plasma_frequency_eV": 2.53, "highest_plasma_frequency_eV": 2.78, "resistivity_times_mean_free_path_along_best_axis_1e-16_ohm_m2": 18.2, "resistivity_times_mean_free_path_along_worst_axis_1e-16_ohm_m2": 22.1}, "structure": {"cell": {"a": 2.974, "b": 3.147, "c": 13.049}, "sites": [["Mo", "2a", 0, 0, 0], ["Cr", "4j", 0.5, 0, 0.1857], ["B", "4i", 0, 0, 0.4294], ["B", "4j", 0.5, 0, 0.3557]], "relaxed_in": "r²SCAN", "starting_structure": "a calculated one from the Alexandria database"}, "ground_state": {"method": "r²SCAN", "program": "dft", "energy_above_hull_meV_per_atom": 22, "magnetic_order": "antiferromagnetic"}, "notes_on_the_results": {"notes": ["The plasma frequency is 2.78 eV along b, 2.58 along c and 2.53 along a, with a root mean square of 2.63. On their own k-mesh, these sums have 0.33 states per eV and atom at the Fermi level.", "The resistivity times λ is 18.2 × 10⁻¹⁶ Ω m² along b, 20.7 along c and 22.1 along a, with a harmonic mean of 20.2."]}, "run_times": {"this_property": ["r²SCAN single point with band energies, 6 runs (14 atoms, 800 k-points, spin-polarised): from 20 s (bands at 176 k-points) to 43 s (bands at 320 k-points) on 16 vCPUs (AMD EPYC), summing to 2.8 min.", "BoltzTraP2, band interpolation and Boltzmann transport, 3 runs (14 atoms, 14 bands): from 6 s (176 irreducible k-points) to 11 s (1,217 irreducible k-points) on 4 vCPUs (Intel Xeon), summing to 23 s.", "Together these used 46 vCPU-minutes."]}}